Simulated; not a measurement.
{"formula": "LaSc3Te6", "space_group": "P2_1/m", "property": "refractive index and optical absorption", "method": {"name": "r²SCAN+rVV10 by independent particles, moved to HSE06's gap, without excitons, local fields, phonons or spin–orbit coupling", "program": "dft", "known_error": "In our tests on 54 crystals with direct gaps over 1.2 eV, it missed the refractive index measured below the gap by 3% on average, while Abbe numbers were about a quarter too high, and absorption near the edge was often only half the measured."}, "notes": ["If p, d or f levels of Te form a band edge, spin–orbit coupling mixes them, which can brighten a weak or forbidden transition, though not one that parity forbids, and can shrink the spread between polarisations. r²SCAN+rVV10 misplaces the f levels of La, so the transitions from or to them are unreliable.", "Coordinates of k are in the reciprocal axes of the conventional cell.", "The remaining notes are on the crystal's structure and ground state.", "The ground state's band edges weren't searched for again with spin–orbit coupling, so its gap with that may be too wide. The ground state's two gaps alone don't show whether spin–orbit coupling has inverted the bands."], "caution": "Some of these results are doubtful; see the notes after them.", "structure": {"cell": {"a": 12.098, "b": 4.25, "c": 12.357, "beta": 109.42}, "sites": [["La", "2e", 0.0519, 0.25, 0.2021], ["Sc", "2e", 0.1568, 0.25, 0.5864], ["Sc", "2e", 0.4434, 0.25, 0.3394], ["Sc", "2e", 0.68, 0.25, 0.001], ["Te", "2e", 0.1259, 0.25, 0.9681], ["Te", "2e", 0.3885, 0.25, 0.5574], ["Te", "2e", 0.4799, 0.25, 0.116], ["Te", "2e", 0.7264, 0.25, 0.77], ["Te", "2e", 0.7962, 0.25, 0.2514], ["Te", "2e", 0.9162, 0.25, 0.5868]], "relaxed_in": "r²SCAN+rVV10", "starting_structure": "a calculated one from the Alexandria database"}, "values": {"refractive_index_at_long_wavelengths": 3.44, "electronic_permittivity": 11.8, "refractive_index_at_589_nm": 4.2, "refractive_index_at_589_nm_by_polarisation": {"at 41° from a": 3.97, "along b": 4.25, "at 22° from c": 4.37}, "birefringence_at_long_wavelengths": 0.049, "birefringence_at_589_nm": 0.404, "abbe_number": null, "onset_of_direct_absorption_at_1_per_μm_eV": 1.0, "onset_above_band_gap_eV": 0.52, "onset_of_direct_absorption_at_10_per_μm_eV": 1.84, "direct_absorption_at_589_nm_per_μm": 20, "efficiency_of_an_ideal_solar_cell_0.5_μm_thick_by_direct_absorption_percent": 11.6}, "ground_state": {"method": "r²SCAN+rVV10", "program": "dft", "energy_above_hull_meV_per_atom": 32, "magnetic_order": "none"}, "notes_on_the_results": {"notes": ["Every transition is moved up by 0.24 eV, which makes the least direct gap 0.49 eV, as in HSE06. That is also its band gap.", "The transition across r²SCAN+rVV10's least direct gap, at a point near k = (0.1, 0, 0.02), is weak: its Kane energy 2|p|²/m is 0.07 eV, as a mean over polarisations. The first transition at that point whose mean Kane energy is 1 eV or more lies 1.52 eV higher.", "Direct absorption that is under 1 per μm, but can still matter in a thick piece, begins at the least direct gap of 0.49 eV.", "Some polarisation reaches 1 per μm at 0.51 eV, and at 1.05 eV all of them do, a spread of 0.54 eV. The first polarisation lies nearly perpendicular to the bc plane and the last along b, 90° apart. In between, the strongest absorption falls back to 0.94 per μm, at 0.86 eV.", "Up to 7 eV, the mean ε₂, smoothed by 0.1 eV, has peaks of 0.82 at 0.6 eV and 12 at 2.9 eV.", "Light of 589 nm lies above the direct gap, so the index there is the real part of a complex one, which we haven't tested and which can change fast with the wavelength. The mean index doesn't rise from 656 nm to 486, where it is 4.00 and 3.74, so it has no Abbe number.", "Sunlight (AM1.5G) offers 66.8 mA/cm² above the band gap of 0.49 eV, of which a film 500 nm thick on a mirror, with no reflection at its front, absorbs 55.8. With only the radiative loss of a perfect absorber with that gap, a film's efficiency would be 11.6%.", "Spin–orbit coupling, which is left out, narrows the least direct gap by 0.15 eV, and may move the onsets by as much. A solar cell's efficiency could be far from this one.", "Spin–orbit coupling may invert these bands, which would make this spectrum's edge false.", "The onsets share the error of HSE06's gap. In our tests on 27 semiconductors to which it gave under 1 eV, HSE06 missed the measured gap by 0.2 eV on average.", "The remaining notes are on the crystal's structure and ground state.", "In r²SCAN+rVV10, a gap as narrow as this crystal's is often half the real one, or less."]}, "run_times": {"this_property": ["HSE06 single point with band energies, 2 runs (20 atoms, 30 k-points, bands at 5 k-points): 42 to 48 s each on 32 vCPUs (AMD EPYC).", "r²SCAN+rVV10 single point with independent-particle optics (20 atoms, 56 k-points, 28-point k-mesh for the optics, 299 bands, k·p interpolation between the k-points): 66 s on 16 vCPUs (AMD EPYC).", "r²SCAN+rVV10 single point with independent-particle optics (20 atoms, 56 k-points, 1 k-point for the optics, 80 empty bands): 42 s on 16 vCPUs (AMD EPYC).", "Together these used 77 vCPU-minutes."]}}